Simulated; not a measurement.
{"formula": "LiNdTi2O6", "space_group": "Pmc2_1", "property": "elastic stiffness", "method": {"name": "r²SCAN, from the stresses under strains of about 1% with the atoms relaxed, at 0 K", "program": "our DFT code", "known_error": "In our tests of r²SCAN on semiconductors and insulators without moments, the bulk modulus was typically 6% from the measured one (167 crystals), and the shear modulus 4%, mostly too high (57)."}, "notes": ["The constants are the independent ones, in Voigt's notation, with x along a and y in the plane of a and b.", "The first three moduli are a polycrystal's, as Hill's means of Reuss's and Voigt's bounds, and they give the sound speeds and the Debye temperature. The hydrostatic bulk modulus is a single crystal's, in the limit of zero pressure. The minimum conductivity is Cahill's estimate of what vibrations alone would carry in the same solid fully disordered, at high temperature, and isn't the crystal's.", "An elastically stable crystal can still have unstable vibrations.", "With 4f held in the core, any softening from those electrons' order or their response to a strain is left out. In our tests on 19 such crystals of trivalent lanthanides, eight of them elements, the bulk modulus was typically 4% from the measured one.", "The remaining notes are on the crystal's structure and ground state.", "Nd is calculated as trivalent, with its 4f electrons held in the core, so their moment and levels are left out. Its PAW file is pslibrary's, regenerated with an added f projector that was set by agreement with VASP.", "The gap in r²SCAN is usually too narrow, but the 4f levels that are left out, above all Pr's and Tb's, can really lie inside a wide gap, and make the real one narrower still."], "structure": {"cell": {"a": 7.62, "b": 5.329, "c": 5.54}, "sites": [["Li", "2a", 0, 0.2106, 0], ["Nd", "2b", 0.5, 0.2354, 0.0782], ["Ti", "4c", 0.2332, 0.2619, 0.6006], ["O", "2a", 0, 0.1521, 0.6319], ["O", "2b", 0.5, 0.3257, 0.647], ["O", "4c", 0.2135, 0.4439, 0.9342], ["O", "4c", 0.2976, 0.0398, 0.3548]], "relaxed_in": "r²SCAN", "starting_structure": "a calculated one from the Materials Project"}, "values": {"bulk_modulus_GPa": 142, "shear_modulus_GPa": 72.3, "young_modulus_GPa": 185, "poisson_ratio": 0.28, "elastically_stable": true, "elastic_constants_GPa": {"C11": 279, "C12": 116, "C13": 107, "C22": 274, "C23": 68.1, "C33": 186, "C44": 48.2, "C55": 88.4, "C66": 88.9}, "density_g_per_cm3": 5.06, "hydrostatic_bulk_modulus_GPa": 138, "bulk_modulus_bounds_GPa": [138, 147], "shear_modulus_bounds_GPa": [69.6, 74.9], "universal_anisotropy_index": 0.45, "bulk_over_shear_modulus": 1.97, "young_moduli_along_x_y_z_GPa": [193, 222, 143], "linear_compressibilities_along_x_y_z_per_TPa": [1.18, 2.18, 3.89], "longitudinal_sound_speed_km_per_s": 6.87, "transverse_sound_speed_km_per_s": 3.78, "mean_sound_speed_km_per_s": 4.21, "debye_temperature_K": 560, "minimum_lattice_thermal_conductivity_W_per_m_K": 1.6}, "ground_state": {"method": "r²SCAN", "program": "our DFT code", "energy_above_hull_meV_per_atom": 13, "magnetic_order_without_4f_moments": "none"}, "run_times": {"this_property": ["Our DFT code, r²SCAN relaxation in a fixed cell for the elastic constants (20 atoms, 90 k-points, 7 steps): 64 s on 16 vCPUs (AMD EPYC).", "Our DFT code, r²SCAN relaxation in a fixed cell for the elastic constants, 6 runs (20 atoms, 90 k-points): from 76 s to 97 s (both of those: 6 steps) on 4 vCPUs, summing to 8.8 min.", "Together these used 52 vCPU-minutes."]}}